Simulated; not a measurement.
{"formula": "RhAsSe", "space_group": "P2_13", "property": "relaxed structure and formation energy", "method": {"name": "r²SCAN", "program": "dft", "known_error": "On compounds other than oxides and halides in our tests, it missed measured formation enthalpies by 0.06 eV per atom and volumes by 1.6% on average. Its competing phases and elements may have used any of our builds. Put on one zero, their energies agreed within 0.13 meV per atom in nine of ten, but about one magnetic run in fifty ended in another state."}, "notes": ["A learned potential took the relaxation's first steps, and DFT finished it. No distortion of lower symmetry was looked for, except any that an order of spins or orbitals brings, so the crystal may be unstable against one.", "The hull is built from a list of measured and predicted phases of these elements, in the same method. Most of those were relaxed by a learned potential and then loosely by DFT, which in a few left the potential's cell as it was.", "In our tests the cohesive energies of 22 transition metals missed by 0.4 eV per atom on average, and a compound carries its elements' errors in proportion.", "The formation energy is relative to fcc Rh, black As (not its usual form) and trigonal Se.", "The relaxed crystal is itself among the listed phases, one from the Materials Project."], "structure": {"cell": {"a": 5.969}, "sites": [["Rh", "4a", 0.005, 0.005, 0.005], ["As", "4a", 0.6182, 0.6182, 0.6182], ["Se", "4a", 0.3828, 0.3828, 0.3828]], "relaxed_in": "r²SCAN", "before_relaxation": {"source": "a calculated one from the Materials Project", "space_group": "P2_13", "cell": {"a": 5.971}, "sites": [["Rh", "4a", 0.0052, 0.0052, 0.0052], ["As", "4a", 0.6182, 0.6182, 0.6182], ["Se", "4a", 0.3826, 0.3826, 0.3826]]}}, "values": {"formation_energy_eV_per_atom": -0.664, "energy_above_hull_meV_per_atom": 10, "cohesive_energy_eV_per_atom": 4.28, "band_gap_eV": 1.08, "gap_is_direct": false, "least_direct_gap_eV": 1.52, "density_g_per_cm3": 8.02, "volume_Å3_per_atom": 17.72, "magnetic_order": "none", "dimensions_of_bonding": 3, "is_polar": false, "nearest_neighbours_Å": {"As–Se": 2.43, "Rh–As": 2.46}, "neighbours": {"Rh": "3 As at 2.46 Å and 3 Se at 2.52 Å [RhAs₃Se₃ octahedron, angles 85 to 96°]", "As": "1 Se at 2.43 Å and 3 Rh at 2.46 Å", "Se": "1 As at 2.43 Å and 3 Rh at 2.52 Å"}, "lowest_mixture_of_other_formulas": [{"formula": "RhAs2", "space_group": "P2_1/c", "share_of_atoms": 0.5, "formation_energy_eV_per_atom": -0.568, "structure_is_from": "the Materials Project"}, {"formula": "RhSe2", "space_group": "Pnma", "share_of_atoms": 0.5, "formation_energy_eV_per_atom": -0.517, "structure_is_from": "the Materials Project"}], "energy_above_that_mixture_meV_per_atom": -121}, "measured": ["Measured on RhAsSe (pyrite type, Pa-3): density 8.16 g/cm³ (298 K, X-ray density)."], "notes_on_the_results": {"notes": ["Through its 3 Se, Rh shares corners with 6 Rh (Rh–Se–Rh 116°). That count leaves out As.", "The crystal lies 10 meV per atom above another structure of this formula, one from Alexandria in space group Pca2_1. That structure has a formation energy of −0.674 eV per atom and 17.7 Å³ per atom, and is listed with 12 atoms in its primitive cell. On its own mesh of k-points, that structure's gap is 1.1 eV in r²SCAN.", "No moments survive from a start with parallel spins.", "The band gap is indirect, from a point near k = (0.4, 0, 0.37) to a point near k = (0.45, 0.45, 0.45). The least direct gap lies at a point near k = (0.37, 0.08, 0.3). Here k is in the reciprocal axes of the conventional cell.", "At its size, the gap in r²SCAN is typically 20 to 40% too narrow, by our tests, and can be under half the real one."]}, "run_times": {"relaxation_and_ground_state": ["r²SCAN single point, 2 runs (12 atoms): 9 s (54 k-points, spin-polarised) and 10 s (250 k-points) on 4 vCPUs (Intel Xeon 6975P-C).", "r²SCAN relaxation (12 atoms, 54 k-points, 4 steps): 8 s on 4 vCPUs (AMD EPYC).", "r²SCAN single point with band energies, 5 runs (12 atoms, 54 k-points): from 13 s (bands at 7 k-points) to 52 s (bands at 32 k-points) on 4 vCPUs, summing to 2.3 min.", "Together these used 11 vCPU-minutes."]}}